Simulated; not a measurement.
{"formula": "La7Rh4Ir", "space_group": "Cm", "property": "electric field gradients and quadrupole couplings", "method": {"name": "r²SCAN", "program": "dft", "known_error": "These runs use's own PAW data, which differ from the ground state's."}, "notes": ["The gradients are for atoms at rest. Vzz is the tensor's principal value of largest size. A coupling is the size of eQVzz/h, for the isotope's tabulated quadrupole moment Q (Stone, IAEA, INDC(NDS)-0833, 2021). A site's number counts its element's sites in the structure's order.", "Spin–orbit coupling is left out, which can move the gradients at and beside Ir. In our tests it moved some heavy elements' by next to nothing, and Bi's in Bi₂Se₃ by over half."], "values": {"sites": {"La1": {"Vzz_1e21_V_per_m2": -3.65, "asymmetry": 0.17, "isotope": "139La", "quadrupole_coupling_size_MHz": 18.2, "highest_NQR_line_MHz": 3.88}, "La2": {"Vzz_1e21_V_per_m2": -3.02, "asymmetry": 0.7, "isotope": "139La", "quadrupole_coupling_size_MHz": 15.1, "highest_NQR_line_MHz": 3.06}, "La3": {"Vzz_1e21_V_per_m2": 7.07, "asymmetry": 0.03, "isotope": "139La", "quadrupole_coupling_size_MHz": 35.2, "highest_NQR_line_MHz": 7.55}, "La4": {"Vzz_1e21_V_per_m2": 5.82, "asymmetry": 0.22, "isotope": "139La", "quadrupole_coupling_size_MHz": 29.0, "highest_NQR_line_MHz": 6.18}, "La5": {"Vzz_1e21_V_per_m2": 6.45, "asymmetry": 0.29, "isotope": "139La", "quadrupole_coupling_size_MHz": 32.1, "highest_NQR_line_MHz": 6.83}, "La6": {"Vzz_1e21_V_per_m2": 4.93, "asymmetry": 0.22, "isotope": "139La", "quadrupole_coupling_size_MHz": 24.6, "highest_NQR_line_MHz": 5.24}, "La7": {"Vzz_1e21_V_per_m2": 8.83, "asymmetry": 0.03, "isotope": "139La", "quadrupole_coupling_size_MHz": 44.0, "highest_NQR_line_MHz": 9.43}, "Rh1": {"Vzz_1e21_V_per_m2": 3.74, "asymmetry": 0.45}, "Rh2": {"Vzz_1e21_V_per_m2": -7.09, "asymmetry": 0.48}, "Rh3": {"Vzz_1e21_V_per_m2": -7.67, "asymmetry": 0.49}, "Rh4": {"Vzz_1e21_V_per_m2": 2.44, "asymmetry": 0.18}, "Ir": {"Vzz_1e21_V_per_m2": 3.8, "asymmetry": 0.56, "Vzz_axis": "at 43° to its shortest bond (to La)", "isotope": "191Ir", "quadrupole_coupling_size_MHz": 74.9, "highest_NQR_line_MHz": 39.4}}}, "structure": {"cell": {"a": 13.684, "b": 4.076, "c": 12.478, "beta": 106.05}, "sites": [["La", "2a", 0, 0, 0], ["La", "2a", 0.0857, 0, 0.5724], ["La", "2a", 0.3052, 0, 0.4259], ["La", "2a", 0.3876, 0, 0.7339], ["La", "2a", 0.5441, 0, 0.2873], ["La", "2a", 0.6985, 0, 0.8388], ["La", "2a", 0.7797, 0, 0.1484], ["Rh", "2a", 0.043, 0, 0.7863], ["Rh", "2a", 0.3469, 0, 0.9677], ["Rh", "2a", 0.7369, 0, 0.6], ["Rh", "2a", 0.9303, 0, 0.364], ["Ir", "2a", 0.1573, 0, 0.2117]], "relaxed_in": "r²SCAN", "starting_structure": "a calculated one from the Alexandria database"}, "ground_state": {"method": "r²SCAN", "program": "dft", "energy_above_hull_meV_per_atom": 24, "magnetic_order": "none"}, "notes_on_the_results": {"notes": ["By Löwdin's projections in the DFT code, Ir's d orbitals hold 8.15 electrons, and dxy + dx²−y² − (dxz + dyz)/2 − dz² is +0.02, with z along the axis of Vzz. These counts move charge from anions to cations, so they compare only between sites with like neighbours, and to about 0.03 electron. A positive imbalance makes Vzz more positive, but uneven p orbitals, which aren't counted, often outweigh it.", "The gradient at Ir is less sure than the known error says.", "At La1, La2, La3, La4, La5, La6, La7, Rh1, Rh2, Rh3 and Rh4, a coarser mesh of k-points may change the gradient by up to a quarter, or by 0.04 × 10²¹ V/m² where it is small."]}, "run_times": {"this_property": ["r²SCAN single point with electric field gradients (12 atoms, 640 k-points): 96 s on 16 vCPUs (Intel Xeon).", "r²SCAN single point with electric field gradients on a coarser k-mesh as a check (12 atoms, 288 k-points): 4.4 min on 4 vCPUs (Intel Xeon).", "r²SCAN single point (12 atoms, 288 k-points): 59 s on 16 vCPUs (AMD EPYC).", "Together these used 59 vCPU-minutes."]}}